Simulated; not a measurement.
{"material": "monolayer WS₂ on PtTe", "family": "contacts to monolayer semiconductors", "design": {"channel": "WS2", "contact": "PtTe", "face": null}, "system": "monolayer WS₂ on PtTe", "channel": "WS₂", "contact": "PtTe", "contact_structure": "rhombohedral", "contact_face": "(0001)", "method": "One unstrained sheet on a slab of the contact, relaxed in r²SCAN+rVV10 by our DFT code, with 0.1 eV of Gaussian smearing, from a structure that the learned potential PET-MAD had chosen and relaxed. The free sheet's HSE06 band edges, with spin–orbit shifts from r²SCAN in VASP, are placed by the electrostatic potential at the sheet's innermost atoms. The values are the cells' weighted mean.", "check_against_measurements": {"summary": "Against published spectra of 18 monolayers on clean conductors (such as those of Bruix et al.), hole barriers were 0.20 eV off (root mean square, and 0.64 at worst), and the change from one channel to another 0.13 eV off, while three monolayer transistors' electron barriers (Xing et al. and Liu et al.) were 0.16 to 0.63 eV under the calculated ones. The change from one contact to another is much less sure: in those spectra it was 0.23 eV off, no better than predicting no change (0.20), and in devices, mostly of thicker flakes that were calculated as one sheet, it was 0.34 eV off against 0.42, a gain that rests on one laboratory's series, with only 5 of 14 large calculated changes measured at half their size or more. One more measured contact gave no result, as its relaxation didn't settle. A later comparison, with one spectrum each of MoSSe, WSSe, PtTe₂, phosphorene, arsenene and PbI₂ (such as that of Sakano et al.), was worse: their hole barriers were 0.38 eV off (0.73 for phosphorene), and a change of channel 0.41 eV, against 0.73 for predicting none. Beyond those, only the dichalcogenides of Mo and W, PtSe₂, InSe and GaSe were compared. The other properties, the metallic compounds and most of the other contacts weren't.", "properties": {"electron barrier": {"bar": "missed, with an error of 0.23 eV in a change of contact in spectra, against 0.20 for predicting no change, though it met the bar in devices and, over all the spectra, for a change of channel", "least_change_taken_as_resolved": "0.45 eV"}, "hole barrier": {"bar": "missed, with an error of 0.23 eV in a change of contact in spectra, against 0.20 for predicting no change, though it met the bar in devices and, over all the spectra, for a change of channel", "least_change_taken_as_resolved": "0.45 eV"}}, "failed": {"a barrier's change between two contacts, against spectra": "an error in a change of 0.23 eV, against a bar of 0.40 and 0.20 for predicting no change, though it beat that against devices"}}, "limits": "This is an ideal, clean and static contact to an undoped sheet, unlike a metal that is evaporated straight onto one. The free sheet's edges are moved rigidly, which leaves out the contact's screening of the gap and the mixing of their states. Barriers read from transistors can be far lower. Only pure Fe, Co and Ni have spin, and no charge density wave is looked for, though a contact's free top layer can relax into one. The sheet can shift one thin slab's work function by up to about 0.3 eV.", "definitions": "The electron barrier is the sheet's conduction edge less the Fermi level, and the hole barrier the Fermi level less its valence edge. The spacing is between the two facing planes of atoms. The work of separation parts the two without letting either relax.", "free_sheet": {"structure": "2H", "lattice_A": [3.17, 3.17], "ionisation_energy_eV": 5.89, "electron_affinity_eV": 3.823}, "values": {"electron_barrier_eV": 1.018, "hole_barrier_eV": 1.049, "work_function_of_slab_underside_eV": 4.783, "vacuum_level_change_on_adding_sheet_eV": 0.071, "rigid_work_of_separation_J_per_m2": 0.326, "spacing_between_outer_planes_A": 3.414}, "cells": [{"contact_thickness": "2 layers", "contact_strains": [0.0068, 0.0068], "area_A2": 165.3, "weight": 0.85, "values": {"electron_barrier_eV": 1.035, "hole_barrier_eV": 1.032, "work_function_of_slab_underside_eV": 4.807, "vacuum_level_change_on_adding_sheet_eV": 0.065, "rigid_work_of_separation_J_per_m2": 0.325, "spacing_between_outer_planes_A": 3.406}, "largest_force_eV_per_A": 0.006, "structure_from_learned_potential": {"cell_A": [[-11.093, 8.235, 0.0], [-1.585, -13.725, 0.0], [0.0, 0.0, 31.276]], "symbols": ["W", "S", "S", "W", "S", "S", "W", "S", "S", "W", "S", "S", "W", "S", "S", "W", "S", "S", "W", "S", "S", "W", "S", "S", "W", "S", "S", "W", "S", "S", "W", "S", "S", "W", "S", "S", "W", "S", "S", "W", "S", "S", "W", "S", "S", "W", "S", "S", "W", "S", "S", "W", "S", "S", "W", "S", "S", "Te", "Te", "Te", "Te", "Te", "Te", "Te", "Te", "Te", "Te", "Te", "Te", "Pt", "Pt", "Pt", "Pt", "Pt", "Pt", "Pt", "Pt", "Pt", "Pt", "Pt", "Pt", "Pt", "Pt", "Pt", "Pt", "Pt", "Pt", "Pt", "Pt", "Pt", "Pt", "Pt", "Pt", "Te", "Te", "Te", "Te", "Te", "Te", "Te", "Te", "Te", "Te", "Te", "Te", "Te", "Te", "Te", "Te", "Te", "Te", "Te", "Te", "Te", "Te", "Te", "Te", "Pt", "Pt", "Pt", "Pt", "Pt", "Pt", "Pt", "Pt", "Pt", "Pt", "Pt", "Pt", "Pt", "Pt", "Pt", "Pt", "Pt", "Pt", "Pt", "Pt", "Pt", "Pt", "Pt", "Pt", "Te", "Te", "Te", "Te", "Te", "Te", "Te", "Te", "Te", "Te", "Te", "Te"], "positions_A": [[-20.532, -13.506, 22.67], [-20.555, -11.681, 24.246], [-20.506, -11.672, 21.127], [-22.12, -10.762, 22.657], [-22.134, -8.926, 24.213], [-22.105, -8.941, 21.088], [-23.704, -8.013, 22.632], [-23.694, -6.186, 24.202], [-23.715, -6.174, 21.076], [-15.779, -16.245, 22.638], [-15.766, -14.432, 24.229], [-15.787, -14.391, 21.108], [-17.362, -13.501, 22.695], [-17.362, -11.678, 24.276], [-17.365, -11.663, 21.158], [-18.95, -10.76, 22.714], [-18.963, -8.914, 24.257], [-18.943, -8.952, 21.138], [-20.539, -8.016, 22.664], [-20.541, -6.171, 24.205], [-20.534, -6.203, 21.078], [-22.121, -5.266, 22.63], [-22.112, -3.438, 24.195], [-22.129, -3.431, 21.067], [-23.705, -2.518, 22.65], [-23.697, -0.688, 24.21], [-23.719, -0.69, 21.085], [-14.194, -13.498, 22.662], [-14.175, -11.674, 24.239], [-14.22, -11.657, 21.117], [-15.782, -10.754, 22.708], [-15.773, -8.91, 24.253], [-15.8, -8.941, 21.135], [-17.371, -8.013, 22.689], [-17.369, -6.161, 24.217], [-17.372, -6.209, 21.093], [-18.954, -5.27, 22.638], [-18.956, -3.437, 24.195], [-18.941, -3.44, 21.068], [-20.534, -2.524, 22.628], [-20.545, -0.704, 24.205], [-20.518, -0.683, 21.08], [-22.12, 0.222, 22.637], [-22.132, 2.05, 24.2], [-22.107, 2.05, 21.073], [-14.2, -8.009, 22.659], [-14.194, -6.168, 24.2], [-14.207, -6.194, 21.074], [-15.784, -5.267, 22.637], [-15.778, -3.439, 24.199], [-15.779, -3.432, 21.073], [-17.364, -2.524, 22.643], [-17.371, -0.71, 24.233], [-17.346, -0.673, 21.112], [-12.613, -5.268, 22.625], [-12.609, -3.441, 24.191], [-12.61, -3.432, 21.063], [0.009, 0.007, 17.738], [-5.555, 4.11, 17.735], [-3.948, 0.462, 17.744], [-2.345, -3.196, 17.721], [-0.773, -6.873, 17.732], [-9.496, 4.578, 17.744], [-7.918, 0.924, 17.748], [-6.333, -2.717, 17.724], [-4.751, -6.411, 17.707], [-3.169, -10.083, 17.731], [-10.306, -2.277, 17.744], [-8.729, -5.931, 17.726], [-10.571, -4.558, 16.505], [-5.021, -8.709, 16.512], [-1.844, 1.362, 16.501], [-0.238, -2.279, 16.505], [-9.762, 2.293, 16.516], [-7.392, 5.496, 16.514], [-5.806, 1.822, 16.516], [-4.209, -1.824, 16.514], [-2.625, -5.493, 16.516], [-1.061, -9.155, 16.508], [-8.197, -1.359, 16.516], [-6.606, -5.019, 16.52], [-2.101, -0.923, 15.021], [-7.652, 3.204, 15.036], [-6.073, -0.462, 15.035], [-4.483, -4.117, 15.036], [-2.91, -7.78, 15.03], [-0.517, -4.573, 15.03], [-10.042, 0.007, 15.032], [-8.452, -3.648, 15.031], [-6.863, -7.314, 15.034], [-3.699, 2.734, 15.026], [-1.325, -11.435, 15.017], [-10.816, -6.851, 15.023], [0.008, 0.0, 13.786], [-5.541, 4.122, 13.799], [-3.959, 0.447, 13.796], [-2.371, -3.21, 13.793], [-0.796, -6.859, 13.798], [-9.497, 4.58, 13.799], [-7.92, 0.915, 13.804], [-6.332, -2.747, 13.8], [-4.752, -6.401, 13.797], [-3.175, -10.064, 13.789], [-10.301, -2.28, 13.795], [-8.703, -5.936, 13.794], [-10.565, -4.575, 10.944], [-5.018, -8.692, 10.944], [-1.849, 1.372, 10.944], [-0.264, -2.287, 10.944], [-9.773, 2.287, 10.944], [-7.396, 5.49, 10.944], [-5.811, 1.83, 10.944], [-4.226, -1.83, 10.944], [-2.641, -5.49, 10.944], [-1.056, -9.15, 10.944], [-8.188, -1.372, 10.944], [-6.603, -5.032, 10.944], [-8.452, -3.66, 9.702], [-2.905, -7.777, 9.702], [-12.414, -3.202, 9.702], [-9.244, 6.862, 9.702], [-7.66, 3.202, 9.702], [-6.867, -7.32, 9.702], [-3.698, 2.745, 9.702], [-2.113, -0.915, 9.702], [-0.528, -4.575, 9.702], [-10.037, 0.0, 9.702], [-6.075, -0.458, 9.702], [-4.49, -4.117, 9.702], [0.0, 0.0, 8.216], [-5.547, 4.117, 8.216], [-3.962, 0.458, 8.216], [-2.377, -3.202, 8.216], [-0.792, -6.862, 8.216], [-9.509, 4.575, 8.216], [-7.924, 0.915, 8.216], [-6.339, -2.745, 8.216], [-4.754, -6.405, 8.216], [-3.17, -10.065, 8.216], [-10.301, -2.287, 8.216], [-8.716, -5.947, 8.216], [-10.565, -4.575, 7.0], [-5.018, -8.692, 7.0], [-1.849, 1.372, 7.0], [-0.264, -2.287, 7.0], [-9.773, 2.287, 7.0], [-7.396, 5.49, 7.0], [-5.811, 1.83, 7.0], [-4.226, -1.83, 7.0], [-2.641, -5.49, 7.0], [-1.056, -9.15, 7.0], [-8.188, -1.372, 7.0], [-6.603, -5.032, 7.0]]}, "structure_after_dft": {"cell_A": [[-11.093, 8.235, 0.0], [-1.585, -13.725, 0.0], [0.0, 0.0, 31.276]], "symbols": ["W", "S", "S", "W", "S", "S", "W", "S", "S", "W", "S", "S", "W", "S", "S", "W", "S", "S", "W", "S", "S", "W", "S", "S", "W", "S", "S", "W", "S", "S", "W", "S", "S", "W", "S", "S", "W", "S", "S", "W", "S", "S", "W", "S", "S", "W", "S", "S", "W", "S", "S", "W", "S", "S", "W", "S", "S", "Te", "Te", "Te", "Te", "Te", "Te", "Te", "Te", "Te", "Te", "Te", "Te", "Pt", "Pt", "Pt", "Pt", "Pt", "Pt", "Pt", "Pt", "Pt", "Pt", "Pt", "Pt", "Pt", "Pt", "Pt", "Pt", "Pt", "Pt", "Pt", "Pt", "Pt", "Pt", "Pt", "Pt", "Te", "Te", "Te", "Te", "Te", "Te", "Te", "Te", "Te", "Te", "Te", "Te", "Te", "Te", "Te", "Te", "Te", "Te", "Te", "Te", "Te", "Te", "Te", "Te", "Pt", "Pt", "Pt", "Pt", "Pt", "Pt", "Pt", "Pt", "Pt", "Pt", "Pt", "Pt", "Pt", "Pt", "Pt", "Pt", "Pt", "Pt", "Pt", "Pt", "Pt", "Pt", "Pt", "Pt", "Te", "Te", "Te", "Te", "Te", "Te", "Te", "Te", "Te", "Te", "Te", "Te"], "positions_A": [[-20.53, -13.504, 22.647], [-20.556, -11.681, 24.224], [-20.504, -11.67, 21.102], [-22.117, -10.761, 22.63], [-22.134, -8.928, 24.188], [-22.1, -8.937, 21.061], [-23.701, -8.012, 22.605], [-23.692, -6.19, 24.179], [-23.711, -6.171, 21.051], [-15.776, -16.243, 22.611], [-15.763, -14.433, 24.205], [-15.787, -14.388, 21.081], [-17.36, -13.499, 22.674], [-17.361, -11.678, 24.257], [-17.364, -11.66, 21.14], [-18.948, -10.759, 22.695], [-18.961, -8.912, 24.238], [-18.941, -8.95, 21.117], [-20.535, -8.015, 22.643], [-20.538, -6.171, 24.185], [-20.531, -6.199, 21.058], [-22.118, -5.266, 22.611], [-22.111, -3.438, 24.176], [-22.128, -3.431, 21.047], [-23.704, -2.518, 22.63], [-23.697, -0.685, 24.186], [-23.719, -0.693, 21.059], [-14.192, -13.496, 22.64], [-14.172, -11.675, 24.219], [-14.22, -11.656, 21.096], [-15.78, -10.753, 22.69], [-15.77, -8.907, 24.232], [-15.801, -8.941, 21.111], [-17.369, -8.011, 22.669], [-17.364, -6.158, 24.196], [-17.372, -6.206, 21.07], [-18.951, -5.267, 22.618], [-18.952, -3.435, 24.175], [-18.943, -3.437, 21.046], [-20.533, -2.522, 22.608], [-20.546, -0.701, 24.183], [-20.517, -0.684, 21.055], [-22.119, 0.222, 22.611], [-22.132, 2.051, 24.171], [-22.105, 2.05, 21.042], [-14.2, -8.009, 22.634], [-14.19, -6.166, 24.173], [-14.207, -6.194, 21.044], [-15.782, -5.264, 22.612], [-15.773, -3.437, 24.174], [-15.781, -3.429, 21.045], [-17.362, -2.52, 22.62], [-17.369, -0.709, 24.212], [-17.347, -0.67, 21.089], [-12.611, -5.267, 22.596], [-12.606, -3.442, 24.162], [-12.609, -3.43, 21.031], [0.007, 0.006, 17.677], [-5.561, 4.098, 17.67], [-3.953, 0.458, 17.674], [-2.346, -3.193, 17.651], [-0.776, -6.874, 17.664], [-9.496, 4.577, 17.68], [-7.925, 0.922, 17.687], [-6.344, -2.719, 17.649], [-4.756, -6.417, 17.63], [-3.172, -10.092, 17.668], [-10.315, -2.277, 17.675], [-8.738, -5.936, 17.658], [-10.573, -4.559, 16.442], [-5.024, -8.716, 16.454], [-1.846, 1.358, 16.44], [-0.238, -2.278, 16.445], [-9.764, 2.294, 16.451], [-7.39, 5.493, 16.451], [-5.812, 1.815, 16.449], [-4.215, -1.83, 16.452], [-2.628, -5.49, 16.458], [-1.069, -9.153, 16.446], [-8.204, -1.358, 16.451], [-6.611, -5.022, 16.458], [-2.104, -0.926, 14.984], [-7.652, 3.204, 14.993], [-6.076, -0.469, 14.992], [-4.487, -4.122, 14.997], [-2.916, -7.775, 14.993], [-0.522, -4.57, 14.992], [-10.049, 0.008, 14.99], [-8.453, -3.65, 14.99], [-6.86, -7.316, 14.995], [-3.7, 2.731, 14.987], [-1.328, -11.434, 14.979], [-10.813, -6.852, 14.984], [0.005, -0.001, 13.749], [-5.54, 4.121, 13.755], [-3.962, 0.444, 13.753], [-2.378, -3.212, 13.746], [-0.804, -6.856, 13.753], [-9.501, 4.579, 13.758], [-7.925, 0.913, 13.763], [-6.335, -2.753, 13.747], [-4.755, -6.401, 13.74], [-3.178, -10.06, 13.749], [-10.303, -2.281, 13.752], [-8.701, -5.94, 13.748], [-10.565, -4.575, 11.011], [-5.018, -8.692, 11.011], [-1.849, 1.372, 11.011], [-0.264, -2.287, 11.011], [-9.773, 2.287, 11.011], [-7.396, 5.49, 11.011], [-5.811, 1.83, 11.011], [-4.226, -1.83, 11.011], [-2.641, -5.49, 11.011], [-1.056, -9.15, 11.011], [-8.188, -1.372, 11.011], [-6.603, -5.032, 11.011], [-8.452, -3.66, 9.773], [-2.905, -7.777, 9.773], [-12.414, -3.202, 9.773], [-9.244, 6.862, 9.773], [-7.66, 3.202, 9.773], [-6.867, -7.32, 9.773], [-3.698, 2.745, 9.773], [-2.113, -0.915, 9.773], [-0.528, -4.575, 9.773], [-10.037, 0.0, 9.773], [-6.075, -0.458, 9.773], [-4.49, -4.117, 9.773], [0.0, 0.0, 8.318], [-5.547, 4.117, 8.318], [-3.962, 0.458, 8.318], [-2.377, -3.202, 8.318], [-0.792, -6.862, 8.318], [-9.509, 4.575, 8.318], [-7.924, 0.915, 8.318], [-6.339, -2.745, 8.318], [-4.754, -6.405, 8.318], [-3.17, -10.065, 8.318], [-10.301, -2.287, 8.318], [-8.716, -5.947, 8.318], [-10.565, -4.575, 7.094], [-5.018, -8.692, 7.094], [-1.849, 1.372, 7.094], [-0.264, -2.287, 7.094], [-9.773, 2.287, 7.094], [-7.396, 5.49, 7.094], [-5.811, 1.83, 7.094], [-4.226, -1.83, 7.094], [-2.641, -5.49, 7.094], [-1.056, -9.15, 7.094], [-8.188, -1.372, 7.094], [-6.603, -5.032, 7.094]]}}, {"contact_thickness": "2 layers", "contact_strains": [-0.0384, -0.0384], "area_A2": 113.1, "weight": 0.15, "values": {"electron_barrier_eV": 0.921, "hole_barrier_eV": 1.145, "work_function_of_slab_underside_eV": 4.652, "vacuum_level_change_on_adding_sheet_eV": 0.106, "rigid_work_of_separation_J_per_m2": 0.33, "spacing_between_outer_planes_A": 3.459}, "largest_force_eV_per_A": 0.008, "structure_from_learned_potential": {"cell_A": [[-3.17, 10.98, 0.0], [-7.924, -8.235, 0.0], [0.0, 0.0, 32.126]], "symbols": ["W", "S", "S", "W", "S", "S", "W", "S", "S", "W", "S", "S", "W", "S", "S", "W", "S", "S", "W", "S", "S", "W", "S", "S", "W", "S", "S", "W", "S", "S", "W", "S", "S", "W", "S", "S", "W", "S", "S", "Te", "Te", "Te", "Te", "Te", "Te", "Te", "Te", "Te", "Pt", "Pt", "Pt", "Pt", "Pt", "Pt", "Pt", "Pt", "Pt", "Pt", "Pt", "Pt", "Pt", "Pt", "Pt", "Pt", "Pt", "Pt", "Te", "Te", "Te", "Te", "Te", "Te", "Te", "Te", "Te", "Te", "Te", "Te", "Te", "Te", "Te", "Te", "Te", "Te", "Pt", "Pt", "Pt", "Pt", "Pt", "Pt", "Pt", "Pt", "Pt", "Pt", "Pt", "Pt", "Pt", "Pt", "Pt", "Pt", "Pt", "Pt", "Te", "Te", "Te", "Te", "Te", "Te", "Te", "Te", "Te"], "positions_A": [[-16.131, -4.089, 23.55], [-16.129, -2.263, 25.126], [-16.132, -2.248, 22.01], [-17.719, -1.347, 23.572], [-17.726, 0.492, 25.126], [-17.723, 0.473, 22.01], [-19.31, 1.397, 23.552], [-19.309, 3.235, 25.101], [-19.304, 3.218, 21.978], [-14.549, -1.339, 23.558], [-14.546, 0.494, 25.115], [-14.565, 0.491, 21.996], [-16.141, 1.403, 23.558], [-16.137, 3.24, 25.105], [-16.144, 3.222, 21.978], [-17.723, 4.146, 23.537], [-17.714, 5.974, 25.102], [-17.718, 5.982, 21.976], [-12.967, 1.403, 23.538], [-12.969, 3.231, 25.1], [-12.962, 3.233, 21.976], [-14.553, 4.145, 23.534], [-14.554, 5.972, 25.099], [-14.545, 5.974, 21.97], [-16.134, 6.892, 23.536], [-16.128, 8.719, 25.105], [-16.142, 8.73, 21.982], [-9.797, 1.399, 23.533], [-9.795, 3.224, 25.104], [-9.782, 3.237, 21.98], [-11.377, 4.141, 23.545], [-11.388, 5.968, 25.118], [-11.364, 5.973, 22.0], [-12.966, 6.885, 23.546], [-12.974, 8.719, 25.106], [-12.963, 8.708, 21.984], [-14.552, 9.636, 23.536], [-14.55, 11.467, 25.096], [-14.554, 11.466, 21.968], [-2.102, 7.334, 18.544], [-4.749, 4.568, 18.539], [-1.071, 3.676, 18.532], [-7.394, 1.839, 18.545], [-3.689, 0.918, 18.539], [-0.014, -0.001, 18.545], [-6.321, -1.812, 18.52], [-5.791, 8.216, 18.537], [-8.465, 5.478, 18.52], [-9.507, 1.231, 17.169], [-4.207, 6.698, 17.165], [-8.445, -2.429, 17.166], [-6.861, 3.962, 17.162], [-3.171, 3.047, 17.154], [-7.416, -6.102, 17.165], [-5.803, 0.324, 17.161], [-2.117, -0.62, 17.166], [-4.743, -3.361, 17.167], [-2.626, 5.179, 15.61], [-5.28, 2.446, 15.602], [-1.593, 1.512, 15.61], [-7.92, -0.293, 15.617], [-4.229, -1.223, 15.616], [-3.691, 8.839, 15.619], [-6.864, -3.966, 15.62], [-6.325, 6.097, 15.616], [-8.983, 3.363, 15.618], [-2.105, 7.319, 14.245], [-4.741, 4.58, 14.235], [-1.047, 3.646, 14.244], [-7.4, 1.84, 14.241], [-3.704, 0.908, 14.235], [0.002, -0.006, 14.246], [-6.344, -1.83, 14.248], [-5.807, 8.236, 14.248], [-8.443, 5.495, 14.248], [-9.509, 1.22, 11.3], [-4.226, 6.71, 11.3], [-8.452, -2.44, 11.3], [-6.867, 3.965, 11.3], [-3.17, 3.05, 11.3], [-7.396, -6.1, 11.3], [-5.811, 0.305, 11.3], [-2.113, -0.61, 11.3], [-4.754, -3.355, 11.3], [-8.98, 3.355, 9.924], [-3.698, 8.845, 9.924], [-7.924, -0.305, 9.924], [-6.339, 6.1, 9.924], [-2.641, 5.185, 9.924], [-6.867, -3.965, 9.924], [-5.283, 2.44, 9.924], [-1.585, 1.525, 9.924], [-4.226, -1.22, 9.924], [-2.113, 7.32, 8.372], [-4.754, 4.575, 8.372], [-1.056, 3.66, 8.372], [-7.396, 1.83, 8.372], [-3.698, 0.915, 8.372], [0.0, 0.0, 8.372], [-6.339, -1.83, 8.372], [-5.811, 8.235, 8.372], [-8.452, 5.49, 8.372], [-9.509, 1.22, 7.0], [-4.226, 6.71, 7.0], [-8.452, -2.44, 7.0], [-6.867, 3.965, 7.0], [-3.17, 3.05, 7.0], [-7.396, -6.1, 7.0], [-5.811, 0.305, 7.0], [-2.113, -0.61, 7.0], [-4.754, -3.355, 7.0]]}, "structure_after_dft": {"cell_A": [[-3.17, 10.98, 0.0], [-7.924, -8.235, 0.0], [0.0, 0.0, 32.126]], "symbols": ["W", "S", "S", "W", "S", "S", "W", "S", "S", "W", "S", "S", "W", "S", "S", "W", "S", "S", "W", "S", "S", "W", "S", "S", "W", "S", "S", "W", "S", "S", "W", "S", "S", "W", "S", "S", "W", "S", "S", "Te", "Te", "Te", "Te", "Te", "Te", "Te", "Te", "Te", "Pt", "Pt", "Pt", "Pt", "Pt", "Pt", "Pt", "Pt", "Pt", "Pt", "Pt", "Pt", "Pt", "Pt", "Pt", "Pt", "Pt", "Pt", "Te", "Te", "Te", "Te", "Te", "Te", "Te", "Te", "Te", "Te", "Te", "Te", "Te", "Te", "Te", "Te", "Te", "Te", "Pt", "Pt", "Pt", "Pt", "Pt", "Pt", "Pt", "Pt", "Pt", "Pt", "Pt", "Pt", "Pt", "Pt", "Pt", "Pt", "Pt", "Pt", "Te", "Te", "Te", "Te", "Te", "Te", "Te", "Te", "Te"], "positions_A": [[-16.129, -4.084, 23.503], [-16.125, -2.261, 25.08], [-16.132, -2.245, 21.96], [-17.717, -1.345, 23.526], [-17.724, 0.493, 25.08], [-17.721, 0.475, 21.962], [-19.306, 1.4, 23.504], [-19.307, 3.238, 25.054], [-19.303, 3.223, 21.927], [-14.547, -1.337, 23.511], [-14.544, 0.496, 25.069], [-14.564, 0.491, 21.946], [-16.14, 1.404, 23.512], [-16.137, 3.243, 25.058], [-16.143, 3.224, 21.93], [-17.722, 4.15, 23.49], [-17.711, 5.977, 25.055], [-17.718, 5.986, 21.926], [-12.966, 1.404, 23.49], [-12.968, 3.231, 25.053], [-12.963, 3.233, 21.923], [-14.551, 4.146, 23.487], [-14.551, 5.973, 25.052], [-14.544, 5.976, 21.92], [-16.131, 6.895, 23.488], [-16.124, 8.721, 25.058], [-16.14, 8.731, 21.93], [-9.794, 1.403, 23.485], [-9.793, 3.226, 25.057], [-9.784, 3.241, 21.93], [-11.377, 4.143, 23.497], [-11.386, 5.967, 25.072], [-11.363, 5.976, 21.949], [-12.962, 6.886, 23.498], [-12.97, 8.719, 25.059], [-12.958, 8.712, 21.932], [-14.547, 9.637, 23.488], [-14.547, 11.468, 25.048], [-14.552, 11.468, 21.92], [-2.11, 7.327, 18.488], [-4.753, 4.56, 18.484], [-1.078, 3.668, 18.468], [-7.39, 1.834, 18.486], [-3.693, 0.922, 18.483], [-0.013, -0.002, 18.489], [-6.327, -1.815, 18.456], [-5.797, 8.22, 18.474], [-8.46, 5.474, 18.457], [-9.508, 1.227, 17.144], [-4.216, 6.696, 17.135], [-8.453, -2.433, 17.134], [-6.861, 3.959, 17.124], [-3.178, 3.046, 17.115], [-7.413, -6.103, 17.134], [-5.804, 0.321, 17.124], [-2.119, -0.613, 17.136], [-4.749, -3.36, 17.133], [-2.632, 5.182, 15.572], [-5.285, 2.444, 15.558], [-1.593, 1.516, 15.572], [-7.924, -0.297, 15.583], [-4.23, -1.223, 15.578], [-3.697, 8.84, 15.59], [-6.868, -3.966, 15.584], [-6.332, 6.098, 15.578], [-8.986, 3.36, 15.583], [-2.111, 7.322, 14.225], [-4.748, 4.581, 14.214], [-1.051, 3.651, 14.22], [-7.405, 1.835, 14.219], [-3.703, 0.908, 14.214], [-0.0, -0.007, 14.226], [-6.346, -1.831, 14.224], [-5.808, 8.236, 14.225], [-8.45, 5.493, 14.224], [-9.509, 1.22, 11.362], [-4.226, 6.71, 11.362], [-8.452, -2.44, 11.362], [-6.867, 3.965, 11.362], [-3.17, 3.05, 11.362], [-7.396, -6.1, 11.362], [-5.811, 0.305, 11.362], [-2.113, -0.61, 11.362], [-4.754, -3.355, 11.362], [-8.98, 3.355, 10.007], [-3.698, 8.845, 10.007], [-7.924, -0.305, 10.007], [-6.339, 6.1, 10.007], [-2.641, 5.185, 10.007], [-6.867, -3.965, 10.007], [-5.283, 2.44, 10.007], [-1.585, 1.525, 10.007], [-4.226, -1.22, 10.007], [-2.113, 7.32, 8.458], [-4.754, 4.575, 8.458], [-1.056, 3.66, 8.458], [-7.396, 1.83, 8.458], [-3.698, 0.915, 8.458], [0.0, 0.0, 8.458], [-6.339, -1.83, 8.458], [-5.811, 8.235, 8.458], [-8.452, 5.49, 8.458], [-9.509, 1.22, 7.107], [-4.226, 6.71, 7.107], [-8.452, -2.44, 7.107], [-6.867, 3.965, 7.107], [-3.17, 3.05, 7.107], [-7.396, -6.1, 7.107], [-5.811, 0.305, 7.107], [-2.113, -0.61, 7.107], [-4.754, -3.355, 7.107]]}}], "run_times": ["starting structure from the learned potential PET-MAD, 2 runs (111 to 153 atoms): 35 to 52 s each on 16 vCPUs (AMD EPYC, Intel Xeon).", "r²SCAN+rVV10 relaxation in our DFT code, 2 runs (111 to 153 atoms): 384 to 1,191 s each on 60 vCPUs (AMD EPYC).", "r²SCAN+rVV10 single point in our DFT code, 2 runs (111 to 153 atoms): 343 to 426 s each on 60 vCPUs (AMD EPYC).", "r²SCAN+rVV10 single points on the whole and its two parts in our DFT code, 2 runs (111 to 153 atoms): 124 to 258 s each on 60 vCPUs (AMD EPYC)."]}